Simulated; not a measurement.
{"formula": "Co2ScSnO6", "space_group": "R3", "property": "orbital make-up of the electronic states", "method": {"name": "r²SCAN+U (U = 2.3 eV on Co), with Löwdin's projections of the states", "program": "our DFT code", "known_error": "In our tests on eleven compounds of Cr to Ni, VASP's U, which acts on other orbitals than our DFT code's, gave the d states 1 to 9 points more of the valence edge, in one made the lowest empty state another band's, and moved the d states' centre up by up to 0.4 eV and the anion's p down by up to 0.6 in the five where those were compared, while another choice of orbitals often changes a share by 10 to 60% of itself."}, "notes": ["Our DFT code projects the states on free atoms' orbitals, made orthogonal by Löwdin's method, and our own script averages over energy, so counts and shares are approximate.", "A shell's centre is the mean energy of the middle 80% of its filled states, over all its element's atoms, and its marks are the means around their 10% and 90% points. Its count includes its share of the bonds, so a formally empty shell has one too.", "What a shell has below the lowest energy that is counted, as in the 2s bands of N, O and F, is left out, so its count can be short.", "Energies are from the valence-band top, and states are counted down to −12 eV, or −17 for Sn 5s. A shell may have gaps between its marks, so its centre is a mean and needn't be a level. Weight in a distant band can pull a mark far out, and the centre too.", "The U lowers the filled states of the shell that it acts on and raises the empty ones, so these figures depend on its size.", "The shares of the highest filled and the lowest empty state are means over any states that are degenerate with them. Those within 0.3 eV can differ, since a flatter band nearby can outweigh that state.", "The rest of the states lies in shells that aren't named, such as most elements' outer s, or in no orbital, as between the atoms. Most metals' empty p shells aren't projected on, so their neighbours' counts and shares take in part of that weight.", "The d shell of Sc is wide enough to take in part of the neighbours' states, so its weight in the filled states can be too high.", "These states are calculated without spin–orbit coupling, which would split Sn 5p.", "The remaining notes are on the crystal's structure and ground state.", "In our tests on oxides, the gap in r²SCAN with a U missed measured ones by 0.5 eV on average, and was about as often too wide as too narrow.", "r²SCAN+U can choose the wrong magnetic order, or give one to a crystal that really has none."], "caution": "The crystal's structure or ground state is in some doubt; see the notes after the results.", "values": {"filled_shells": {"Co 3d": {"electrons_per_atom": 7.1, "centre_eV": -2.41, "lower_mark_eV": -5.0, "upper_mark_eV": -0.4}, "Sc 3d": {"electrons_per_atom": 1.2, "centre_eV": -3.28, "lower_mark_eV": -5.6, "upper_mark_eV": -1.2}, "Sn 5s": {"electrons_per_atom": 0.6, "centre_eV": -6.69, "lower_mark_eV": -7.2, "upper_mark_eV": -3.1}, "Sn 5p": {"electrons_per_atom": 0.9, "centre_eV": -4.51, "lower_mark_eV": -5.7, "upper_mark_eV": -2.0}, "O 2p": {"electrons_per_atom": 5.1, "centre_eV": -2.98, "lower_mark_eV": -5.5, "upper_mark_eV": -0.8}}, "shares_within_0.3_eV_of_the_valence_band_top_percent": {"Co 3d": 56, "O 2p": 41, "Sc 3d": 1, "the rest": 2}, "shares_within_0.3_eV_of_the_conduction_band_bottom_percent": {"Co 3d": 68, "O 2p": 20, "Sc 3d": 5, "Sn 5p": 1, "the rest": 6}, "shares_of_the_highest_filled_state_percent": {"O 2p": 63, "Co 3d": 34, "Sc 3d": 1, "the rest": 2}, "shares_of_the_lowest_empty_state_percent": {"Co 3d": 68, "O 2p": 18, "Sc 3d": 4, "Sn 5p": 1, "the rest": 9}, "other_spins_edge_below_the_valence_band_top_eV": 0.1, "other_spins_edge_above_the_conduction_band_bottom_eV": 0.21, "top_and_bottom_have_opposite_spins": false}, "structure": {"cell": {"a": 5.152, "c": 13.982}, "sites": [["Co", "3a", 0, 0, 0], ["Co", "3a", 0, 0, 0.4823], ["Sc", "3a", 0, 0, 0.2022], ["Sn", "3a", 0, 0, 0.691], ["O", "9b", -0.0005, 0.2922, 0.0882], ["O", "9b", 0.0069, 0.6392, 0.262]], "relaxed_in": "r²SCAN+U (U = 2.3 eV on Co)", "starting_structure": "a calculated one from the Alexandria database"}, "ground_state": {"method": "r²SCAN+U", "program": "our DFT code", "energy_above_hull_meV_per_atom": 65, "magnetic_order": "ferromagnetic"}, "notes_on_the_results": {"notes": ["The remaining notes are on the crystal's structure and ground state.", "The electrons with a U may settle in several states, and this is the lowest that a search found in this cell."]}, "run_times": {"this_property": ["Our DFT code, r²SCAN+U single point with density of states (10 atoms, 6×6×6 k-mesh, 13×13×13 k-mesh for the density of states, spin-polarised): 58 s on 16 vCPUs (AMD EPYC)."]}}